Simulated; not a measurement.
{"formula": "SiC", "space_group": "F-43m", "property": "the optical frequencies, with the atoms that move in each", "method": {"name": "lattice dynamics at Γ, starting from the crystal as relaxed in PBE0", "program": "our DFT code", "run_in": "PBE0", "as_run": ["Our DFT code calculated the vibrations at Γ by perturbation theory in PBE0, for the relaxed crystal."], "in_general": "The harmonic frequencies at the zone centre of the primitive cell are calculated in the ground state's own method and magnetic order, for a metal or an insulator. They leave out the longitudinal shift, anharmonicity and the rest of the zone, so they can't show that a crystal is stable. Against 15 or more crystals' measurements, r²SCAN's and HSE06's highest frequency was typically 2 or 3% off, more if soft. Our DFT code gives the force constants, or VASP the forces on displaced atoms, from which our own scripts take them. The scripts impose the crystal's symmetry and the acoustic sum rule, and find the modes."}, "notes": ["Our DFT code calculated the vibrations at Γ by perturbation theory in PBE0, for the relaxed crystal."], "structure": {"cell": {"a": 4.348}, "sites": [["Si", "4a", 0, 0, 0], ["C", "4c", 0.25, 0.25, 0.25]], "relaxed_in": "PBE0", "starting_structure": "a measured one from the Crystallography Open Database"}, "values": {"lowest_optical_vibration_at_Γ_in_cm⁻¹": 811, "highest_vibration_at_Γ_without_the_longitudinal_shift_in_cm⁻¹": 811}, "notes_on_the_results": {"notes": ["Optical vibrations at Γ in cm⁻¹: 811 (×3). Its kinetic energy is 70% C and 30% Si. In a polar crystal these are the transverse frequencies.", "Each element's frequency in cm⁻¹, if one of its atoms moved in every primitive cell, all in step, with the other atoms held, as a root mean square over sites and directions: Si 444 and C 679. That leaves out the forces between an atom and its own copies, the nearest 3.1 Å away, so an atom that moved alone could be far faster. The root mean square of all the frequencies at Γ, with the three acoustic ones as zero, is 574 cm⁻¹."]}, "run_times": {"this_calculation": ["Our DFT code, PBE0 DFPT Γ-point phonons with their ground state (2 atoms, 432 k-points): 9 s on 16 vCPUs (Intel Xeon)."]}}